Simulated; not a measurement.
{"formula": "C14H10BrNO2", "space_group": "P-1", "property": "electric field gradients and quadrupole couplings", "method": {"name": "r²SCAN+rVV10", "program": "dft", "known_error": "In our tests on 74 crystals, 83 quadrupole couplings of various elements lay typically 10% from the measured ones, and within 25% four times in five, though small ones can be far off."}, "notes": ["The gradients are for atoms at rest. Vzz is the tensor's principal value of largest size. A coupling is the size of eQVzz/h, for the isotope's tabulated quadrupole moment Q (Stone, IAEA, INDC(NDS)-0833, 2021). A site's number counts its element's sites in the structure's order.", "Our tests had no ²H, and no ¹⁴N in a molecule. Where water or a CH₃, NH₃ or NH₄ group turns, a measured coupling is an average, and can be far smaller.", "The remaining notes are on the crystal's structure and ground state.", "In a crystal of molecules, the gap in r²SCAN+rVV10 was typically 35 to 45% narrower than by G₀W₀ in our tests."], "caution": "Some of these results are doubtful; see the notes after them.", "values": {"sites": {"C1": {"Vzz_1e21_V_per_m2": 3.93, "asymmetry": 0.37}, "C2": {"Vzz_1e21_V_per_m2": 2.1, "asymmetry": 0.43}, "C3": {"Vzz_1e21_V_per_m2": 2.86, "asymmetry": 0.77}, "C4": {"Vzz_1e21_V_per_m2": -2.07, "asymmetry": 0.45}, "C5": {"Vzz_1e21_V_per_m2": 2.55, "asymmetry": 0.07}, "C6": {"Vzz_1e21_V_per_m2": -3.24, "asymmetry": 0.84}, "C7": {"Vzz_1e21_V_per_m2": 2.48, "asymmetry": 0.57}, "C8": {"Vzz_1e21_V_per_m2": 2.31, "asymmetry": 0.34}, "C9": {"Vzz_1e21_V_per_m2": -2.38, "asymmetry": 0.19}, "C10": {"Vzz_1e21_V_per_m2": 2.99, "asymmetry": 0.1}, "C11": {"Vzz_1e21_V_per_m2": 3.0, "asymmetry": 0.2}, "C12": {"Vzz_1e21_V_per_m2": 3.09, "asymmetry": 0.08}, "C13": {"Vzz_1e21_V_per_m2": 3.09, "asymmetry": 0.08}, "C14": {"Vzz_1e21_V_per_m2": 3.07, "asymmetry": 0.08}, "H1": {"Vzz_1e21_V_per_m2": 2.74, "asymmetry": 0.06, "isotope": "2H", "quadrupole_coupling_size_MHz": 0.19, "highest_NQR_line_MHz": 0.145}, "H2": {"Vzz_1e21_V_per_m2": 2.87, "asymmetry": 0.07, "isotope": "2H", "quadrupole_coupling_size_MHz": 0.198, "highest_NQR_line_MHz": 0.152}, "H3": {"Vzz_1e21_V_per_m2": 2.72, "asymmetry": 0.07, "isotope": "2H", "quadrupole_coupling_size_MHz": 0.188, "highest_NQR_line_MHz": 0.144}, "H4": {"Vzz_1e21_V_per_m2": 2.9, "asymmetry": 0.09, "isotope": "2H", "quadrupole_coupling_size_MHz": 0.2, "highest_NQR_line_MHz": 0.155}, "H5": {"Vzz_1e21_V_per_m2": 2.82, "asymmetry": 0.07, "isotope": "2H", "quadrupole_coupling_size_MHz": 0.195, "highest_NQR_line_MHz": 0.15}, "H6": {"Vzz_1e21_V_per_m2": 2.92, "asymmetry": 0.06, "isotope": "2H", "quadrupole_coupling_size_MHz": 0.202, "highest_NQR_line_MHz": 0.154}, "H7": {"Vzz_1e21_V_per_m2": 2.87, "asymmetry": 0.05, "isotope": "2H", "quadrupole_coupling_size_MHz": 0.198, "highest_NQR_line_MHz": 0.151}, "H8": {"Vzz_1e21_V_per_m2": 2.8, "asymmetry": 0.06, "isotope": "2H", "quadrupole_coupling_size_MHz": 0.193, "highest_NQR_line_MHz": 0.148}, "H9": {"Vzz_1e21_V_per_m2": 2.87, "asymmetry": 0.06, "isotope": "2H", "quadrupole_coupling_size_MHz": 0.198, "highest_NQR_line_MHz": 0.152}, "H10": {"Vzz_1e21_V_per_m2": 2.86, "asymmetry": 0.06, "isotope": "2H", "quadrupole_coupling_size_MHz": 0.198, "highest_NQR_line_MHz": 0.151}, "O1": {"Vzz_1e21_V_per_m2": -12.2, "asymmetry": 0.51, "isotope": "17O", "quadrupole_coupling_size_MHz": 7.57, "highest_NQR_line_MHz": 2.17}, "O2": {"Vzz_1e21_V_per_m2": 14.5, "asymmetry": 0.45, "isotope": "17O", "quadrupole_coupling_size_MHz": 8.98, "highest_NQR_line_MHz": 2.6}, "N": {"Vzz_1e21_V_per_m2": -8.45, "asymmetry": 0.1, "isotope": "14N", "quadrupole_coupling_size_MHz": 4.18, "highest_NQR_line_MHz": 3.23}, "Br": {"Vzz_1e21_V_per_m2": 76.9, "asymmetry": 0.08, "Vzz_axis": "towards a neighbouring C", "isotope": "79Br", "quadrupole_coupling_size_MHz": 574, "highest_NQR_line_MHz": 287}}}, "structure": {"cell": {"a": 5.262, "b": 9.932, "c": 11.572, "alpha": 108.88, "beta": 101.97, "gamma": 92.28}, "sites": [["C", "2i", 0.0026, 0.1764, 0.158], ["C", "2i", 0.0523, 0.327, 0.7095], ["C", "2i", 0.0754, 0.4752, 0.7382], ["C", "2i", 0.0602, 0.4442, 0.1777], ["C", "2i", 0.1055, 0.74, 0.2379], ["C", "2i", 0.2156, 0.5159, 0.1261], ["C", "2i", 0.2199, 0.1434, 0.2487], ["C", "2i", 0.2457, 0.6618, 0.1538], ["C", "2i", 0.2536, 0.2845, 0.0469], ["C", "2i", 0.2636, 0.216, 0.3778], ["C", "2i", 0.3612, 0.909, 0.5849], ["C", "2i", 0.3874, 0.044, 0.2042], ["C", "2i", 0.4047, 0.9825, 0.7129], ["C", "2i", 0.4728, 0.1906, 0.4604], ["H", "2i", 0.0561, 0.9143, 0.9292], ["H", "2i", 0.1222, 0.8555, 0.2634], ["H", "2i", 0.1691, 0.8001, 0.8041], ["H", "2i", 0.1587, 0.264, 0.6442], ["H", "2i", 0.1343, 0.2934, 0.4136], ["H", "2i", 0.1989, 0.9288, 0.5199], ["H", "2i", 0.278, 0.0603, 0.7505], ["H", "2i", 0.3714, 0.7122, 0.1126], ["H", "2i", 0.3592, 0.9879, 0.1044], ["H", "2i", 0.491, 0.7509, 0.4397], ["O", "2i", 0.3276, 0.176, 0.9863], ["O", "2i", 0.3319, 0.4178, 0.0462], ["N", "2i", 0.0853, 0.2997, 0.1253], ["Br", "2i", 0.2907, 0.5578, 0.6602]], "relaxed_in": "r²SCAN+rVV10", "starting_structure": "a measured one from the Crystallography Open Database"}, "ground_state": {"method": "r²SCAN+rVV10", "program": "dft", "energy_above_hull_meV_per_atom": 257, "magnetic_order": "none"}, "notes_on_the_results": {"notes": ["By Löwdin's projections, Br's p orbital along the axis of Vzz holds 1.19 electrons, and the two across it 1.94 each on average. These counts move charge from anions to cations, so they compare only between sites with like neighbours, and to about 0.03 electron. In our tests such counts followed large changes of a gradient, but not always those of about 10%.", "Where the asymmetry is near 1, Vzz's sign and axis say little."]}, "run_times": {"this_property": ["r²SCAN+rVV10 single point with electric field gradients (56 atoms, 72 k-points): 23 s on 16 vCPUs (Intel Xeon).", "r²SCAN+rVV10 single point (56 atoms, 72 k-points): 65 s on 16 vCPUs (Intel Xeon).", "Together these used 23 vCPU-minutes."]}}